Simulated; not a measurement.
{"formula": "Sc3Al", "space_group": "Pm-3m", "property": "a calculation that gave no result", "of": {"calculation": "magnetocrystalline anisotropy", "settings": {"functional": "r2SCAN", "self-consistent": false}}, "method": {"name": "magnetocrystalline anisotropy, for the crystal as relaxed in r²SCAN", "program": "dft"}, "notes": ["The remaining notes are on the crystal's structure and ground state.", "r²SCAN can give a metal moments that are too large, or that the real one lacks, and can choose the wrong order."], "caution": "The crystal's structure or ground state is in some doubt; see the notes after the results.", "structure": {"cell": {"a": 4.441}, "sites": [["Sc", "3c", 0, 0.5, 0.5], ["Al", "1a", 0, 0, 0]], "relaxed_in": "r²SCAN", "starting_structure": "a calculated one from the Open Quantum Materials Database"}, "ground_state": {"method": "r²SCAN", "program": "dft", "energy_above_hull_meV_per_atom": 35, "magnetic_order": "ferromagnetic", "kind_of_order_is_decided_in_this_method": false}, "notes_on_the_results": {"notes": ["No orbital moments are given, since the spins' response to spin–orbit coupling could not be solved. By its cubic symmetry the crystal has no anisotropy of second order.", "The remaining notes are on the crystal's structure and ground state.", "The crystal lies 35 meV per atom above another structure of this formula, one from the Materials Project in space group P6_3/mmc.", "The magnetic order is undecided, since the lowest states are too close to rank with confidence."]}, "run_times": {"this_calculation": ["r²SCAN single point with force-theorem magnetic anisotropy, stopped by an error (4 atoms, 500 k-points, spin-polarised): 13 s on 16 vCPUs (Intel Xeon)."]}}